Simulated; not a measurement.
{"formula": "Cs3KMn2Br8", "space_group": "P-3m1", "property": "altermagnetism and spin splitting", "method": {"name": "r²SCAN+U+rVV10 (U = 1.7 eV on Mn)", "program": "dft", "known_error": "Its classing of a given order agreed with a second analysis for all 137 antiferromagnets in our tests, so it is as sure as the calculated order and structure."}, "notes": ["These values belong to the calculated collinear order, which may well not be the real one, and another order would have others.", "The remaining notes are on the crystal's structure and ground state.", "In our tests on five chlorides and bromides, the gap in r²SCAN with a U was up to 1.5 eV too narrow.", "r²SCAN+U+rVV10 can choose the wrong magnetic order, or give one to a crystal that really has none."], "values": {"is_altermagnet": false, "largest_spin_moment_within_a_sphere_μB": 4.37}, "structure": {"cell": {"a": 7.867, "c": 10.172}, "sites": [["Cs", "1a", 0, 0, 0], ["Cs", "2d", "1/3", "2/3", 0.3882], ["K", "1b", 0, 0, 0.5], ["Mn", "2d", "1/3", "2/3", 0.8108], ["Br", "2d", "1/3", "2/3", 0.0509], ["Br", "6i", 0.1684, 0.8316, 0.7007]], "relaxed_in": "r²SCAN+U+rVV10 (U = 1.7 eV on Mn)", "starting_structure": "a calculated one from the Alexandria database"}, "ground_state": {"method": "r²SCAN+U+rVV10", "program": "dft", "energy_above_hull_meV_per_atom": 69, "magnetic_order": "antiferromagnetic"}, "notes_on_the_results": {"notes": ["In the calculated order, spins are opposed in 2/3 of the Mn–Mn pairs at 5.95 Å and in 2/3 at 7.79 Å. The real crystal's pattern can be another.", "It isn't an altermagnet, since a translation takes one spin's atoms to the other's, which makes the two spins' bands the same at every k-point. None of the orders that were searched is one."]}}